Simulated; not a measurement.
{"formula": "Ti4VMn", "space_group": "C2/m", "property": "magnetocrystalline anisotropy and orbital moments", "method": {"name": "r²SCAN with spin–orbit coupling, in the projected form, by second variation, summed by tetrahedra, without the spins' canting", "program": "dft", "known_error": "On 20 ferromagnetic metals in our tests, given their measured structures and orders, it had the measured easy direction for 16 and the anisotropy constant within a factor of two for 10, but another order can reverse its sign. r²SCAN has no unique form for spins that can tilt. On 60 random magnets with small cells, in the DFT code but with smearing, older PAW data and coarser k-meshes, the spin–orbit part in its multicollinear form, which we trust less, differed from the projected form's by a median of 21%, and had the other sign for 6."}, "notes": ["These values belong to the calculated collinear order, which may well not be the real one, and another order would have others.", "The anisotropy field is 2K/M, the magnetic hardness is √(K/μ₀M²), and the bound on the energy product is for a coercivity as large as that field.", "The anisotropy is for 0 K, and includes the dipolar energy. We haven't tested the orbital moments against measurements.", "An element's sites are numbered as they come in the structure.", "The remaining notes are on the crystal's structure and ground state.", "r²SCAN can give a metal moments that are too large, or that the real one lacks, and can choose the wrong order."], "caution": "The crystal's structure or ground state is in some doubt; see the notes after the results.", "values": {"anisotropy_constant_MJ_per_m3": 0.0088, "anisotropy_energy_meV_per_magnetic_atom": 0.0026, "easy_axis": "[1 0 0.69]", "hard_axis": "[0.14 0 1]", "direction_is_clear_of_the_k_point_error": true, "anisotropy_field_T": 0.11, "magnetic_hardness_parameter": 0.5, "bound_on_the_energy_product_kJ_per_m3": 9, "spin_magnetisation_T": 0.21, "orbital_moments_μB": {"spins along [1 0 0.69]": {"Ti1": -0.01, "Ti2": -0.008, "V": -0.02, "Mn": 0.008}, "spins along b": {"Ti1": -0.008, "Ti2": -0.01, "V": -0.019, "Mn": 0.008}}}, "structure": {"cell": {"a": 9.53, "b": 4.46, "c": 5.597, "beta": 125.81}, "sites": [["Ti", "4i", 0.3353, 0, 0.6802], ["Ti", "4i", 0.3251, 0, 0.1749], ["V", "2a", 0, 0, 0], ["Mn", "2c", 0, 0, 0.5]], "relaxed_in": "r²SCAN", "starting_structure": "a calculated one from the Alexandria database"}, "ground_state": {"method": "r²SCAN", "program": "dft", "energy_above_hull_meV_per_atom": 89, "magnetic_order": "ferrimagnetic", "kind_of_order_is_decided_in_this_method": false}, "notes_on_the_results": {"notes": ["In the calculated order, spins are opposed in all of the Mn–V pairs at 2.80 Å. The real crystal's pattern can be another.", "Spin–orbit coupling is added to the collinear state by second variation. In r²SCAN the spin moments within atomic spheres are Ti1 0.56, Ti2 0.62, V 1.49, Mn −3.35 μB. The magnetic atoms are taken to be those of V and Mn.", "The easiest direction is [1 0 0.69]. Spins along b cost 0.0026 meV per magnetic atom more, and along [0.14 0 1], the hardest, 0.0326. The barrier between the first two is K = 0.0088 MJ/m³, to within about 0.0022 from the k-points and how they are summed.", "In meV per magnetic atom, the energy along b less that along [1 0 0.69] is made of +0.0057 from spin–orbit coupling in second variation with smearing, +0.0000 from removing the smearing and −0.0031 from the dipolar fields between the atoms (without a sample's shape). Half the change in each element's spin–orbit energy is Ti +0.0069, V +0.0001, Mn −0.0012. That splits what two elements cause together equally between them, and would add up to the first part if second order were exact.", "Orbital moments are means over a site's atoms, projected on orthogonalised (Löwdin) atomic orbitals, in second variation, and positive where parallel to the atom's spin.", "The dipolar part is summed over the spin density of the run without spin–orbit coupling. It leaves out each atom's field on itself, taking an atom to be all the points that lie nearest to it. With touching spheres as the atoms, it would be −0.0035 meV per magnetic atom, in place of −0.0031.", "In its projected form, r²SCAN sees the spin density only along the direction that is being tested, so a tilt of the spins away from that direction has no exchange field. Symmetry lets the spins cant when they lie along some of these directions. The projected form leaves out the energy of that canting, which can exceed the whole anisotropy, and reverse its sign.", "The finest k-mesh has 3,840 points. The directions' energies are summed on it by tetrahedra, which have no smearing but converge more slowly with the k-mesh. The density, the spin and orbital moments and the elements' shares have a Gaussian smearing of 0.1 eV. The PAW data and the cutoff, of 528 eV, are the defaults of the DFT code.", "The remaining notes are on the crystal's structure and ground state.", "The magnetic order is undecided, since the lowest states are too close to rank with confidence."]}, "run_times": {"this_property": ["r²SCAN single point (6 atoms, 480 k-points, spin-polarised): 40 s on 4 vCPUs (Intel Xeon).", "NumPy and SciPy, dipolar sum over the spin density: 2 s on 4 vCPUs (Intel Xeon).", "r²SCAN single point with force-theorem magnetic anisotropy, continued from the converged state (6 atoms, 480 k-points, 3,840-point k-mesh for the non-self-consistent bands, spin-polarised): 4.6 min on 4 vCPUs (Intel Xeon).", "Together these used 21 vCPU-minutes."]}}